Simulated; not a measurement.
{"reaction": "Si(SiMe3)Cl3 → SiCl3 + SiMe3", "what": "Loss of SiMe3 from trichloro(trimethylsilyl)silane as a radical, in the gas", "ligands": {"SiMe3": "trimethylsilyl"}, "about": "Each species is calculated as one uncharged molecule in vacuum, in its lowest form found, whatever its form in a real solid, liquid or vapour. Molecules are chosen to fill series, and some have never been made.", "series": ["Loss of SiMe3 from M(SiMe3)Cl3 as a radical, in the gas", "Loss of X from SiCl3X as a radical, in the gas", "Loss of SiMe3 from Si(SiMe3)Z3 as a radical, in the gas"], "method": {"program": "Our DFT code, in Gaussian basis sets, with all electrons and scalar relativity (X2C).", "structures": "Shapes, conformers and spins were searched with the learned potential OrbMol-v2. The lowest few of each spin were then relaxed in PBE0-D3(BJ), which also gave the harmonic vibrations. That used x2c-TZVPPall on C and H, and the energies' basis on other atoms.", "energies": "Single points on those structures, each with a search for lower electronic states, in x2c-TZVPPall (quadruple zeta from K on) with added diffuse functions, and with no counterpoise correction. Open shells are unrestricted, and so is a singlet where that lowers it. Each species has the spin that is lowest in ωB97M-V, which is the main method. ωB97M(2) is a double hybrid.", "CCSD(T)": "On restricted Hartree–Fock orbitals, in x2c-TZVPPall, plus MP2's change on going to x2c-QZVPPall with added diffuse functions. Hf to Hg instead have cc-pwCVTZ-PP and cc-pwCVQZ-PP, with core potentials. The valence is correlated, with any shells just under it, and the rest is frozen. It isn't extrapolated to a complete basis.", "ωB97M-V in PySCF": "A repeat in a second code, PySCF, on the same structures, in def2-TZVPPD, which has core potentials beyond Kr and otherwise no relativity.", "thermal_terms": "An ideal gas at 1 bar, of rigid rotors with PBE0-D3(BJ)'s unscaled harmonic vibrations. The entropy of modes under about 100 cm⁻¹ is damped by Grimme's formula. Only one conformer counts, so entropies and free energies of floppy molecules are rough. All the methods share these terms, and the spin–orbit shift.", "charges_and_bond_orders": "Intrinsic charges and spin populations come from our DFT code's own form of intrinsic atomic orbitals, and bond orders are Wiberg–Mayer indices in similar orbitals.", "spin_orbit_coupling": "Only degenerate radicals' first-order lowering is counted, from their PBE0 orbitals, or for a free atom from our DFT code's built-in PBE atom."}, "check_against_measurements": "On 36 measured main-group bond enthalpies (nearly all to H, halogens or alkyls, and none of them to Ga or In), ωB97M-V is off by a mean of 10 kJ/mol (3.1%), and passes the marks that were set beforehand. Its changes between like molecules are 18% off, and 40 of the 40 clear ones have the right sign. The other methods' mean errors are PBE0-D3(BJ) 4.7% on 39, r²SCAN-D4 5.4% on 39, ωB97M(2) 3.3%, CCSD(T) 3.3% on 38. Cases that the two ωB97M functionals were probably fitted to don't count for those.", "check_of_the_search": "Of 139 random reactions that were searched again, with 2.5 times the effort and other random starts, 0 of 263 species and 2 of 32 saddles came out over 4 kJ/mol lower. The largest fall in a barrier was 41 kJ/mol (13%). The reaction enthalpies moved by a mean of 0.1 kJ/mol (0.04%). That leaves out 1 whose repeat hadn't ended.", "products_less_reactants": {"enthalpy_at_298_K_kJ_per_mol": {"ωB97M-V": 354.7, "PBE0-D3(BJ)": 335.6, "r²SCAN-D4": 318.8, "ωB97M(2)": 351.5, "CCSD(T)": 347.8, "ωB97M-V in PySCF": 354.2}, "agreement": "The 6 values agree on its sign. They span 36 kJ/mol, or 10% of ωB97M-V's.", "its_parts_kJ_per_mol": {"ωB97M-V electronic energy": 362.6, "spin–orbit shift": 0.0, "PBE0-D3(BJ) zero-point energy": -7.4, "heating to 298 K": -0.5}, "PBE0-D3(BJ)_entropy_at_298_K_J_per_mol_K": 183, "ωB97M-V_Gibbs_energy_at_1_bar_kJ_per_mol": {"298 K": 300, "500 K": 261, "700 K": 222}, "D3(BJ)_dispersion's_part_of_PBE0's_value_kJ_per_mol": 18.4}, "the_broken_bond_in_PBE0-D3(BJ)": {"ligand": "SiMe3", "distances_Å": {"Si–Si": 2.339}, "bond_order": 0.85, "relaxed_force_constant_N_per_m": 168, "ligand's_intrinsic_charge_e": 0.12, "ligand's_Bader_charge_e": 0.6, "electronic_energy_to_part_the_unrelaxed_fragments_kJ_per_mol": 345, "their_relaxation_afterwards_kJ_per_mol": {"the rest": -2, "the ligand": -1}}, "ceilings_on_the_rate": {"method": "A rough ceiling, as no path was searched: the equilibrium constant, times the rate at which the two products would rejoin if every collision of hard spheres 5 Å across did so, and at most kT/h. A barrier to rejoining, a change of spin or the need to line up makes the real rate lower, perhaps by powers of ten. It's the forward rate alone, in the high-pressure limit, so a small molecule at a reactor's pressure can be far slower, and a surface far faster. The rates aren't checked against measurements, and an error of 10 kJ/mol changes one 8-fold at 300 °C. The methods share their entropies, whose error can be tenfold too, and isn't in the spread.", "200 °C": {"log10_of_the_rate_per_s": {"ωB97M-V": -19.6, "PBE0-D3(BJ)": -17.5, "r²SCAN-D4": -15.6, "ωB97M(2)": -19.3, "CCSD(T)": -18.8}, "spread_across_methods_in_powers_of_ten": 4.0, "in_ωB97M-V": {"set_by": "the products' parting", "ΔH_kJ_per_mol": 352, "log10_of_the_prefactor_of_exp(−ΔH/RT)_per_s": 19.3}}, "300 °C": {"log10_of_the_rate_per_s": {"ωB97M-V": -12.8, "PBE0-D3(BJ)": -11.0, "r²SCAN-D4": -9.5, "ωB97M(2)": -12.5, "CCSD(T)": -12.1}, "spread_across_methods_in_powers_of_ten": 3.3, "in_ωB97M-V": {"set_by": "the products' parting", "ΔH_kJ_per_mol": 351, "log10_of_the_prefactor_of_exp(−ΔH/RT)_per_s": 19.2}}, "400 °C": {"log10_of_the_rate_per_s": {"ωB97M-V": -7.9, "PBE0-D3(BJ)": -6.5, "r²SCAN-D4": -5.2, "ωB97M(2)": -7.7, "CCSD(T)": -7.4}, "spread_across_methods_in_powers_of_ten": 2.8, "in_ωB97M-V": {"set_by": "the products' parting", "ΔH_kJ_per_mol": 350, "log10_of_the_prefactor_of_exp(−ΔH/RT)_per_s": 19.2}}}, "species": [{"species": "Si(SiMe3)Cl3", "name": "trichloro(trimethylsilyl)silane", "formula": "C3H9Cl3Si2", "spin": "singlet", "starts_relaxed": {"by the learned potential": 16, "by DFT, until clearly higher": 2}, "in_PBE0-D3(BJ)": {"bonds_to_the_centre": [{"ligand": "SiMe3", "count": 1, "distances_Å": {"Si–Si": 2.339}, "bond_order": 0.85, "relaxed_force_constant_N_per_m": 168, "ligand's_intrinsic_charge_e": 0.12}, {"ligand": "Cl", "count": 3, "distances_Å": {"Si–Cl": 2.055}, "bond_order": 0.88, "relaxed_force_constant_N_per_m": 264, "ligand's_intrinsic_charge_e": -0.32}], "angles_degrees": {"Cl–Si–Cl": [107], "Cl–Si–Si": [111, 112]}, "centre's_charge_e": {"intrinsic": 0.83, "Bader": 1.68}, "dipole_moment_D": 3.16, "highest_filled_level_eV": -7.87, "orbital_gap_eV": 7.48, "zero_point_energy_kJ_per_mol": 308.0, "entropy_at_298_K_J_per_mol_K": 474, "strongest_harmonic_infrared_bands_[cm⁻¹,km/mol]": [[233, 24], [548, 88], [569, 262], [869, 267], [1274, 64]], "atoms_Å": "Si 0.000 0.000 0.000; C 3.023 -0.573 1.428; Si 2.245 -0.595 -0.273; C 3.019 0.674 -1.407; C 2.270 -2.306 -1.026; H 4.080 -0.847 1.364; H 2.529 -1.281 2.095; H 2.958 0.420 1.877; H 4.075 0.443 -1.568; H 2.953 1.676 -0.979; H 2.524 0.687 -2.380; H 1.770 -3.028 -0.377; H 1.769 -2.317 -1.995; H 3.301 -2.640 -1.173; Cl -1.004 0.013 -1.793; Cl -0.192 1.874 0.821; Cl -0.980 -1.312 1.242"}}, {"species": "SiCl3", "name": "silicon trichloride", "formula": "Cl3Si", "spin": "doublet", "⟨S²⟩_in_ωB97M-V": 0.752, "starts_relaxed": {"by the learned potential": 16, "by DFT, until clearly higher": 3}, "in_PBE0-D3(BJ)": {"bonds_to_the_centre": [{"ligand": "Cl", "count": 3, "distances_Å": {"Si–Cl": 2.043}, "bond_order": 0.97, "relaxed_force_constant_N_per_m": 277, "ligand's_intrinsic_charge_e": -0.28}], "angles_degrees": {"Cl–Si–Cl": [109]}, "centre's_charge_e": {"intrinsic": 0.83, "Bader": 2.2}, "centre's_intrinsic_spin_population": 0.73, "dipole_moment_D": 0.56, "highest_filled_level_eV": -7.11, "orbital_gap_eV": 3.62, "zero_point_energy_kJ_per_mol": 13.2, "entropy_at_298_K_J_per_mol_K": 320, "strongest_harmonic_infrared_bands_[cm⁻¹,km/mol]": [[162, 2], [237, 5], [470, 19], [586, 336]], "atoms_Å": "Si 0.000 0.000 0.000; Cl 1.492 -1.090 -0.872; Cl 0.584 1.951 0.158; Cl -0.384 -0.747 1.862"}}, {"species": "SiMe3", "name": "trimethylsilyl radical", "formula": "C3H9Si", "smiles": "C[Si](C)C", "spin": "doublet", "⟨S²⟩_in_ωB97M-V": 0.751}], "run_times": ["search over shapes, conformers and spins, with the learned potential OrbMol-v2, 3 runs (4 to 17 atoms): 11 to 49 s each on 4 vCPUs (AMD EPYC).", "PBE0-D3(BJ) relaxations and vibrations, in our DFT code (17 atoms): 172 s on 8 vCPUs (AMD EPYC).", "single points in four functionals, with PBE0's charges and bond orders, in our DFT code (17 atoms): 94 s on 8 vCPUs (AMD EPYC).", "PBE0-D3(BJ) relaxations and vibrations, in our DFT code, 2 runs (4 to 13 atoms): 36 to 69 s each on 4 vCPUs (AMD EPYC).", "single points in four functionals, with PBE0's charges and bond orders, in our DFT code, 2 runs (4 to 13 atoms): 15 to 38 s each on 4 vCPUs (AMD EPYC).", "CCSD(T) in a triple-zeta basis, and MP2 in a quadruple-zeta one, in our DFT code, 2 runs (13 to 17 atoms): 49 to 285 s each on 16 vCPUs (AMD EPYC).", "CCSD(T) in a triple-zeta basis, and MP2 in a quadruple-zeta one, in our DFT code (4 atoms): 19 s on 8 vCPUs (AMD EPYC).", "PBE0-D3(BJ) single points of the two unrelaxed fragments, in our DFT code (4 atoms): 6 s on 4 vCPUs (AMD EPYC)."]}